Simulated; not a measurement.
{"formula": "RbCd4As2P", "space_group": "R-3m", "property": "optical response and colour of a metal", "method": {"name": "r²SCAN+rVV10", "program": "dft", "known_error": "In our tests on 21 metals, its reflectance near 633 nm missed the measured one by 4 percentage points in the median, but by 19 to 28 in copper, TiN and AuAl₂, and in an earlier test by 38 in VN."}, "notes": ["The spectrum is that of independent particles, without local fields or spin–orbit coupling. The free electrons' damping isn't calculated, but taken as 0.1 eV. The transitions between bands are smeared by 0.1 eV, and their lifetimes, which would smooth peaks and dips, are left out.", "A reflectance is a flat surface's at normal incidence, and the colour is that of its mirror reflection in daylight. They and ε are means over polarisations. The film is free-standing and has that mean ε, and the sunlight is AM1.5G. The sphere is far smaller than the wavelength, and a value for a range is a mean over photon energy. The dip is the lowest clear local minimum from 390 to 750 nm, and its place is only rough."], "caution": "Some of these results are doubtful; see the notes after them.", "values": {"unscreened_plasma_energy_of_free_electrons_eV": null, "polarisation_of_plasmon_and_onset": "none, as they are those of the mean ε", "lowest_plasmon_eV": null, "interband_onset_eV": null, "reflectance_percent": {"450 nm": 38, "550 nm": 31, "633 nm": 33, "650 nm": 33}, "permittivity_at_633_nm": {"ε1": 9.3, "ε2": 7.1}, "dip_in_reflectance": {"wavelength_nm": 560, "reflectance_percent": 31}, "interband_ε2": {"0.5 eV": 1.2, "0.75 eV": 1.3, "1 eV": 1.8, "1.25 eV": 3.2, "1.5 eV": 6.8, "2 eV": 6.8, "3 eV": 13, "5 eV": 7.9}, "colour_CIELAB": {"L*": 63, "a*": 4, "b*": -7, "C*": 8}, "sunlight_absorbed_by_an_opaque_piece_percent": 65, "daylight_through_a_10_nm_film_percent": 50, "width_of_hyperbolic_range_eV": 0.0, "absorption_of_a_small_sphere_in_water_um2_per_um3": {"400 to 700 nm": 6.6, "700 to 1350 nm": 2.2}, "mean_interband_ε2_from_800_to_2500_nm": 2.7}, "structure": {"cell": {"a": 4.45, "c": 36.466}, "sites": [["Rb", "3a", 0, 0, 0], ["Cd", "6c", 0, 0, 0.1961], ["Cd", "6c", 0, 0, 0.4149], ["As", "6c", 0, 0, 0.2687], ["P", "3b", 0, 0, 0.5]], "relaxed_in": "r²SCAN+rVV10", "starting_structure": "a calculated one from the Open Quantum Materials Database"}, "ground_state": {"method": "r²SCAN+rVV10", "program": "dft", "energy_above_hull_meV_per_atom": 11, "magnetic_order": "none"}, "notes_on_the_results": {"notes": ["In this method it is a semimetal, whose few free carriers depend on how the Fermi level is smeared. Their plasma energy comes out about 0.6 eV (0.7 across c and 0.2 along c), which is too rough to count as a value, and the plasmon gets none either.", "Up to 8 eV, the mean ε₂ of the transitions between bands has local peaks of 9.5 at 1.7 eV, 17 at 3.2 eV and 21 at 4.2 eV. It is already over 1 at 0.3 eV, the lowest energy that is looked at, so no onset is given.", "Between 0.5 and 5 eV, a small sphere of it in water absorbs with its most prominent peak at 2.00 eV, where its cross-section for each volume is 6.9 μm² per μm³ and ε is 8.8 + 7.5i for the polarisation that absorbs most. By 5 eV that cross-section has risen further, to 68. The sphere's plasmon needs ε₁ near −3.5 and a small ε₂.", "The remaining notes are on the crystal's structure and ground state.", "The ground state's bands, in r²SCAN+rVV10, touch or overlap only slightly, and that functional can close a real gap."]}, "run_times": {"this_property": ["r²SCAN+rVV10 single point with independent-particle optics (8 atoms, 392 k-points, 121 bands, k·p interpolation between the k-points): 2.3 min on 4 vCPUs (Intel Xeon)."]}}